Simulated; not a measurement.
{"formula": "MoTe2", "space_group": "P6_3/mmc", "property": "point defect", "of": {"defect": "Ta on Mo's site"}, "method": {"name": "HSE06 supercell at one k-point, with the atoms relaxed from where r²SCAN+rVV10 left them after a search in PBEsol, and corrected for its size, with r²SCAN+rVV10's changes of energy in a larger supercell of 114 atoms", "program": "VASP 6.6.1, with our DFT code for the band gap and the permittivities, and pydefect 0.10.1 for the correction", "known_error": "Only two deep acceptors' levels were checked, which were 0.06 and 0.13 eV deeper than measured; those tests had no larger supercell and no relaxation in the hybrid."}, "notes": ["Charges from +1 to −1 were calculated, in a supercell of 54 atoms whose images lie 10.6 Å apart. There, at one mean-value k-point, away from Γ, VASP relaxed nine defect structures with PBEsol, and then, with r²SCAN+rVV10, the best at each charge that the defect held. A relaxation stops, often at its first step in the second functional, once it is predicted to gain under 4 meV more in the first or 8 meV in the second, and that gain is counted. One that runs out of steps may have up to 50 meV left. The size correction (after Kumagai and Oba) uses a static permittivity of 9 to 20 by axis.", "Where Ta has a partly filled d or f shell, its levels are less sure, since its starting structures and spins are r²SCAN's, and a hybrid too can misplace such a shell.", "Only the nearest neighbours are listed, so longer bonds may be left out.", "The remaining notes are on the crystal's structure and ground state.", "Without spin–orbit coupling, a narrow gap in r²SCAN+rVV10 of a compound of Sb, Te, Hg or Tl can be too wide as well as too narrow."], "caution": "Some of these results are doubtful; see the notes after them.", "values": {"host_band_gap_eV": 1.21, "stable_charges": [0, -1], "transition_levels": [{"charges": "0/-1", "above_valence_band_eV": null, "below_conduction_band_eV": null}]}, "structure": {"cell": {"a": 3.542, "c": 14.18}, "sites": [["Mo", "2c", "1/3", "2/3", 0.25], ["Te", "4f", "1/3", "2/3", 0.6234]], "relaxed_in": "r²SCAN+rVV10", "starting_structure": "a measured one from the Crystallography Open Database"}, "ground_state": {"method": "r²SCAN+rVV10", "program": "our DFT code", "energy_above_hull_meV_per_atom": 0, "magnetic_order": "none"}, "notes_on_the_results": {"notes": ["VASP then relaxed the perfect cell and two of the defect's structures in HSE06, on the same lattice but without dispersion forces. The perfect cell's atoms moved by up to 0.02 Å, which gained 0.18 eV, and the defect's structures were given the same moves beforehand. The valence-band top is the perfect cell's highest level, moved by r²SCAN's step from its k-point to the true top. The gap of 1.21 eV is HSE06's by our DFT code on r²SCAN's structure, plus the 0.02 eV by which relaxing widened it at the cell's k-point. These values leave out spin–orbit coupling, which narrows the ground state's gap by 0.02 eV.", "A carrier is widely spread in the hybrid. In so small a cell its exchange with itself and the size correction then make its level too deep, so that isn't settled. In our tests such acceptors came out 0.15 to 0.35 eV deeper than measured.", "With r²SCAN+rVV10, VASP also relaxed the states that are stable or nearly so in a larger supercell, of 114 atoms whose images lie 15.4 Å apart, and corrected them likewise. That changed their energies by −0.04 eV at 0 and −0.07 eV at −1. HSE06 wasn't run in that cell, and its energies at those charges are given the same changes.", "As the Fermi level rises through the gap, the defect's charge goes from 0 to −1. (0/−1) isn't settled, and came out 0.20 eV above the valence-band top and 1.00 eV below the conduction-band bottom. No positive state was found to be stable in the gap.", "Counting from the valence-band top, the study from r²SCAN+rVV10's energies, in HSE06's gap of 1.19 eV on r²SCAN's structure, has (0/−1) shallow, about 0.076 eV from the valence-band top by a hydrogen-like model.", "At a charge of 0, with one unpaired electron and 68% of the atoms' spin on six Mo, it has 6 Te at 2.75 Å, where Mo had 6 Te at 2.70 Å. At a charge of −1, it has 6 Te at 2.75 Å, where Mo had 6 Te at 2.70 Å.", "The defect's own relaxation in HSE06 gained 0.00 eV at 0 and 0.00 eV at −1. At a charge of 0 a carrier has a wide orbital, which in so small a cell gains up to 0.09 eV too much by exchange with itself, so it may be bound that much less.", "The following capture's numbers are only for information, and aren't settled, since its level isn't. At a charge of 0 the defect can capture an electron from the conduction-band bottom, which frees 1.00 eV. The atoms then move, by 0.3 amu^½ Å in mass-weighted distance, and give 0.01 eV to phonons, so the emission peaks at 0.99 eV. They relax too little within the cell for the phonons' energy to be told from noise, but by a classical estimate the band is 0.05 eV wide at half its height at 300 K. The two states' parabolas cross 24.7 eV up, which is the classical barrier to capture without light. Any error in HSE06's gap passes into these energies."]}, "run_times": {"this_property": ["Our DFT code, r²SCAN single point, 2 runs (6 atoms): 9 s (363 k-points) and 11 s (98 k-points) on 4 vCPUs.", "Our DFT code, r²SCAN single point with band energies, 3 runs (6 atoms): from 5 s (243 k-points, bands at 14 k-points) to 10 s (243 k-points, bands at 91 k-points) on 4 vCPUs, summing to 21 s.", "Our DFT code, HSE06 single point with band energies (6 atoms, 128 k-points, bands at 3 k-points): 39 s on 16 vCPUs (AMD EPYC).", "Our DFT code, HSE06 single point (6 atoms, 128 k-points): 21 s on 16 vCPUs (AMD EPYC).", "Our DFT code, r²SCAN DFPT Γ-point phonons, permittivity and Born charges with their ground state (6 atoms, 243 k-points, 243-point k-mesh for the density and further k-points of its own for the field's response): 24 s on 16 vCPUs (AMD EPYC).", "pydefect, finite-size charge corrections, 12 runs: 2 to 4 s each on 4 vCPUs, summing to 32 s.", "Its runs, timed or not, include those on the perfect crystal, and the semilocal search for the defect's structures."]}}